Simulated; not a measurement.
{"formula": "CsSrI3", "space_group": "Cmcm", "property": "refractive index and optical absorption", "method": {"name": "r²SCAN+rVV10 by independent particles, moved to HSE06's gap, without excitons, local fields, phonons or spin–orbit coupling", "program": "dft", "known_error": "In our tests on 54 crystals with direct gaps over 1.2 eV, it missed the refractive index measured below the gap by 3% on average, while Abbe numbers were about a quarter too high, and absorption near the edge was often only half the measured."}, "notes": ["If p, d or f levels of I form a band edge, spin–orbit coupling mixes them, which can brighten a weak or forbidden transition, though not one that parity forbids.", "The onsets rest on HSE06's gap, which is too narrow in such halides, and leave out excitons, which lower a real edge and so take back part of that error. In our tests on five, that gap lay from 1.5 eV under the measured edge of absorption to 0.3 above it.", "Coordinates of k are in the reciprocal axes of the conventional cell.", "The remaining notes are on the crystal's structure and ground state.", "The gap of a halide in r²SCAN+rVV10 is typically 25 to 35% too narrow, by our tests.", "With spin–orbit coupling a gap in r²SCAN+rVV10 is usually too narrow, so it needn't be nearer the real one than the gap without."], "caution": "Some of these results are doubtful; see the notes after them.", "structure": {"cell": {"a": 4.803, "b": 15.603, "c": 12.407}, "sites": [["Cs", "4c", 0, 0.2512, 0.25], ["Sr", "4a", 0, 0, 0], ["I", "4c", 0, 0.9424, 0.25], ["I", "8f", 0, 0.3608, 0.5462]], "relaxed_in": "r²SCAN+rVV10", "starting_structure": "a calculated one from the Materials Project"}, "values": {"refractive_index_at_long_wavelengths": 1.84, "electronic_permittivity": 3.37, "refractive_index_at_589_nm": 1.88, "birefringence_at_long_wavelengths": 0.008, "birefringence_at_589_nm": 0.009, "abbe_number": 27, "onset_of_direct_absorption_at_1_per_μm_eV": 5.17, "onset_above_band_gap_eV": 0.4, "onset_of_direct_absorption_at_10_per_μm_eV": 5.66, "direct_absorption_at_589_nm_per_μm": 0, "efficiency_of_an_ideal_solar_cell_0.5_μm_thick_by_direct_absorption_percent": 0.0}, "ground_state": {"method": "r²SCAN+rVV10", "program": "dft", "energy_above_hull_meV_per_atom": 0, "magnetic_order": "none"}, "notes_on_the_results": {"notes": ["Every transition is moved up by 0.61 eV, which makes the least direct gap 4.91 eV, as in HSE06. The band gap in HSE06 is 4.77 eV, and without phonons nothing is absorbed between the two.", "The transition across r²SCAN+rVV10's least direct gap, at the zone-boundary point k = (0, 1, 0), is weak: its Kane energy 2|p|²/m is 0.02 eV, as a mean over polarisations (0.05 along a, 0.00 along b and 0.00 along c). The first transition at that point whose mean Kane energy is 1 eV or more lies 0.65 eV higher.", "The polarisations' onsets lie close together: their spread, from where one reaches 1 per μm to where all do, is 0.07 eV.", "Up to 12 eV, the mean ε₂, smoothed by 0.1 eV, has peaks of 5.6 at 6.4 eV and 6.2 at 7.4 eV.", "Spin–orbit coupling, which is left out, narrows the least direct gap by 0.28 eV, and may move the onsets by as much.", "The remaining notes are on the crystal's structure and ground state.", "Learned potentials relaxed some other structures of this formula and put them higher, and DFT didn't calculate them, so one may still be lower."]}, "run_times": {"this_property": ["HSE06 single point with band energies (10 atoms, 12 k-points, bands at 3 k-points): 14 s on 16 vCPUs (AMD EPYC).", "r²SCAN+rVV10 single point with independent-particle optics (10 atoms, 48 k-points, 24-point k-mesh for the optics, 156 bands, k·p interpolation between the k-points): 2.9 min on 4 vCPUs (Intel Xeon).", "r²SCAN+rVV10 single point with independent-particle optics (10 atoms, 48 k-points, 1 k-point for the optics, 44 empty bands): 54 s on 4 vCPUs (Intel Xeon).", "Together these used 19 vCPU-minutes."]}}